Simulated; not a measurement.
{"series": "Core levels after adsorption of single atoms on bare α-Al₂O₃(0001)", "what_changes": "the element", "about": "These values are gathered from the members' own records, and the series may have further members that aren't given here. A pair of members is compared in the methods that have both. The methods disagree on it if two put it in opposite orders, each by more than any stated margin, and it's otherwise too close to tell if one is within that margin. Signs are counted likewise. A percentage is null where the mean size is within the margin. Agreement between methods doesn't show that they're right.", "quantities": [{"quantity": "shift from the substrate's own line, of a surface atom that the species has changed, in eV", "methods_and_checks": ["Plane-wave PAW DFT in VASP 6.6.1, as the difference of total energies with and without a core hole, corrected on a surface for the hole's periodic images. Each functional takes the same structure, which r²SCAN+rVV10 in our DFT code relaxed, mostly from a learned potential's proposal. Each element's binding energies are tied to one measured line, so the functionals' agreement on their size shows little, and it's their changes between members that test them. The runs have a frozen core, and on our test molecules r²SCAN's 2p shifts of Al, Si, P and S were on average 6 to 7% larger than all-electron PySCF's, by up to 0.6 eV, and some metals' were off by as large a share or more. A small shift whose initial- and final-state parts nearly cancel can be off by a larger one. A member with unlike atoms of an element gives the sort that its note names. Unless the quantity names an element, that atom can be of another element from one member to the next, as the one that binds comes first. Outside metals each face has its own zero, its vacuum level, so a change of binding energy between faces includes that of their potentials, and spectra wouldn't show it as it stands. Members can differ in their site and coverage, and their own records have the known errors."], "members": [{"member": "O", "note": "1s of surface O bonded to 3 Al, and to O of the species; its own record has a doubt. Its energy was slow to settle, probably as electrons drifted into a level that the hole pulls down, so every functional's value may include some or all of that transfer.", "r²SCAN": 2.42, "HSE06": 2.56, "PBEsol": 2.45}, {"member": "S", "note": "1s of surface O bonded to 3 Al, and to S of the species; its sort is unchecked against measurements", "r²SCAN": 1.89, "HSE06": 1.88, "PBEsol": 1.84}], "agreement": {"margin": 0.1, "all methods": {"on_each_member's_sign": {"agree": 2, "disagree": 0}, "on_each_pair's_order": {"agree": 1, "disagree": 0}}, "HSE06 against r²SCAN": {"on_each_member's_sign": {"agree": 2, "disagree": 0}, "on_each_pair's_order": {"agree": 1, "disagree": 0}, "mean_difference": 0.065, "mean_absolute_difference_as_percent_of_the_mean_size": 3.5, "mean_absolute_difference_in_changes_between_members_as_percent_of_their_mean_size": 28.3}, "PBEsol against r²SCAN": {"on_each_member's_sign": {"agree": 2, "disagree": 0}, "on_each_pair's_order": {"agree": 1, "disagree": 0}, "mean_difference": -0.01, "mean_absolute_difference_as_percent_of_the_mean_size": 1.9, "mean_absolute_difference_in_changes_between_members_as_percent_of_their_mean_size": 15.1}}}]}